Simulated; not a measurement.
{"formula": "CdS", "space_group": "Fm-3m", "property": "elastic stiffness", "method": {"name": "r²SCAN, from the stresses under strains of about 1% with the atoms relaxed, at 0 K", "program": "dft", "known_error": "In our tests of r²SCAN on semiconductors and insulators without moments, the bulk modulus was typically 6% from the measured one (167 crystals), and the shear modulus 4%, mostly too high (57)."}, "notes": ["The constants are the independent ones, in Voigt's notation.", "The first three moduli are a polycrystal's, as Hill's means of Reuss's and Voigt's bounds, and they give the sound speeds and the Debye temperature. The hydrostatic bulk modulus is a single crystal's, in the limit of zero pressure. The minimum conductivity is Cahill's estimate of what vibrations alone would carry in the same solid fully disordered, at high temperature, and isn't the crystal's.", "An elastically stable crystal can still have unstable vibrations.", "The remaining notes are on the crystal's structure and ground state.", "A real form can lie above another if it is made at high pressure or temperature. DFT can also misrank two forms, as r²SCAN puts rutile above anatase, and hcp Co above bcc."], "caution": "The crystal's structure or ground state is in some doubt; see the notes after the results.", "structure": {"cell": {"a": 5.453}, "sites": [["Cd", "4a", 0, 0, 0], ["S", "4b", 0.5, 0.5, 0.5]], "relaxed_in": "r²SCAN", "starting_structure": "a calculated one from the Materials Project"}, "values": {"bulk_modulus_GPa": 82.5, "shear_modulus_GPa": 38.7, "young_modulus_GPa": 100, "poisson_ratio": 0.3, "elastically_stable": true, "elastic_constants_GPa": {"C11": 137, "C12": 55.2, "C44": 37.3}, "density_g_per_cm3": 5.92, "hydrostatic_bulk_modulus_GPa": 82.5, "bulk_modulus_bounds_GPa": [82.5, 82.5], "shear_modulus_bounds_GPa": [38.7, 38.8], "universal_anisotropy_index": 0.01, "bulk_over_shear_modulus": 2.13, "young_moduli_along_x_y_z_GPa": [105, 105, 105], "linear_compressibilities_along_x_y_z_per_TPa": [4.04, 4.04, 4.04], "longitudinal_sound_speed_km_per_s": 4.76, "transverse_sound_speed_km_per_s": 2.56, "mean_sound_speed_km_per_s": 2.86, "debye_temperature_K": 312, "minimum_lattice_thermal_conductivity_W_per_m_K": 0.74}, "measured": ["Measured on CdS (P63mc): Debye temperature 216 K (calorimetric, low-temperature limit, T = 0; Mn impurity present).", "Measured on CdS (hexagonal, P63mc): Debye temperature 215 K.", "Measured on CdS (P63mc): Debye temperature 215 K (from elastic constants, low-temperature limit, T = 0).", "Measured on CdS (hexagonal, P63mc): Poisson's ratio 0.38 (polycrystal, 293 K).", "Measured on CdS (P63mc): Poisson's ratio 0.364 (isotropic average of measured elastic constants).", "Measured on CdS (P63mc): Young's modulus 45 GPa.", "Measured on CdS (P63mc): Young's modulus 42 GPa.", "Measured on CdS (P63mc): bulk modulus 59 GPa.", "Measured on CdS (P63mc): bulk modulus 62 GPa.", "Measured on CdS (hexagonal, P63mc): bulk modulus 61.4 GPa (single crystal, 293 K, Reuss value from single-crystal elastic constants).", "Measured on CdS (P63mc): density 4.9 g/cm³.", "Measured on CdS (hexagonal, P63mc): density 4.82 g/cm³ (298 K).", "Measured on CdS (greenockite, P63mc): density 4.9 g/cm³ (298 K, specific gravity).", "Measured on CdS (P63mc): longitudinal speed of sound 4.5 km/s (300 K).", "Measured on CdS (P63mc): longitudinal speed of sound 4.47 km/s.", "Measured on CdS (hexagonal, P63mc): shear modulus 15 GPa (293 K, polycrystal average from single-crystal data).", "Measured on CdS (hexagonal, P63mc): shear modulus 15 GPa (polycrystal, 293 K).", "Measured on CdS (P63mc): transverse speed of sound 1.8 km/s (300 K).", "Measured on CdS (hexagonal, class 6mm, P63mc): transverse speed of sound 1800 m/s (piezoelectrically stiffened shear mode v4D).", "Measured on CdS (hexagonal, class 6mm, P63mc): transverse speed of sound 1.8 km/s (piezoelectrically stiffened shear mode v4D)."], "ground_state": {"method": "r²SCAN", "program": "dft", "energy_above_hull_meV_per_atom": 80, "magnetic_order": "none"}, "notes_on_the_results": {"notes": ["The remaining notes are on the crystal's structure and ground state.", "The crystal lies 80 meV per atom above another structure of this formula, a measured one (COD 1011054) in space group P6_3mc.", "At its size, the gap in r²SCAN is typically 20 to 40% too narrow, by our tests, and can be under half the real one."]}, "run_times": {"this_property": ["r²SCAN relaxation in a fixed cell for the elastic constants, 2 runs (2 atoms, 11×11×11 k-mesh, 1 step): 11 s each on 4 vCPUs (Intel Xeon)."]}}